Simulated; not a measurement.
{"formula": "YbTe3O8", "space_group": "P-1", "property": "relaxed structure and formation energy", "method": {"name": "r²SCAN", "program": "our DFT code", "known_error": "On oxides and halides in our tests, it missed measured formation enthalpies by 0.07 eV per atom and volumes by 1% on average. Its competing phases and elements may have used any of our builds. Put on one zero, their energies agreed within 0.13 meV per atom in nine of ten, but about one magnetic run in fifty ended in another state."}, "notes": ["A learned potential took the relaxation's first steps, and DFT finished it. No distortion of lower symmetry was looked for, except any that an order of spins or orbitals brings, so the crystal may be unstable against one.", "The values with spin–orbit coupling rest on a further run, with no atom moved and the spins started along c. All the others leave it out. In our tests on six compounds, our DFT code and VASP differed by 0.01 eV per atom on average in the coupling's effect on the formation energy.", "The hull is built from a list of measured and predicted phases of these elements, in the same method. Most of those were relaxed by a learned potential and then loosely by DFT, which in a few left the potential's cell as it was.", "A label such as Te1 counts that element's sites, in the structure's order.", "The formation energy is relative to fcc Yb, trigonal Te and O₂ molecules.", "r²SCAN binds trivalent Yb too weakly, by about 0.6 eV for each Yb atom beyond its usual error, and divalent YbCl₂ by 0.4, in our tests against measurement. It also puts Yb's filled 4f levels too high, which narrows the gap of a compound of divalent Yb or closes it.", "r²SCAN can give a metal moments that are too large, or that the real one lacks, and can choose the wrong order."], "caution": "Some of these results are doubtful; see the notes after them.", "values": {"formation_energy_eV_per_atom": -1.561, "energy_above_hull_meV_per_atom": 47, "cohesive_energy_eV_per_atom": 4.19, "band_gap_eV": 0.0, "states_at_fermi_level_per_eV_per_atom": 0.46, "unenhanced_sommerfeld_coefficient_mJ_per_K2_per_mol_of_atoms": 1.08, "density_g_per_cm3": 7.04, "volume_Å3_per_atom": 13.44, "magnetic_order": "antiferromagnetic", "kind_of_order_is_decided_in_this_method": false, "net_moment_μB_per_formula_unit": 0.0, "formation_energy_with_spin_orbit_eV_per_atom": -1.55, "band_gap_with_spin_orbit_eV": 0.0, "states_at_fermi_level_with_spin_orbit_per_eV_per_atom": 0.47, "dimensions_of_bonding": 3, "is_polar": false, "nearest_neighbours_Å": {"Te–O": 1.88, "Yb–O": 2.34}, "neighbours": {"Yb": "8 O at 2.34 to 2.51 Å", "Te1": "6 O (2 at 1.88, 2 at 1.94 and 2 at 1.99 Å) [TeO₆ octahedron, angles 83 to 97°]", "Te2": "6 O (2 at 2.04, 2 at 2.06 and 2 at 2.08 Å) [TeO₆ octahedron, angles 84 to 96°]", "Te3": "5 O at 1.95 to 2.20 Å", "Te4": "4 O at 1.92 to 2.15 Å", "O1, O2, O3, O5 and O6": "2 Te at 1.94 to 2.20 Å (Te–O–Te 116 to 132°) and 1 Yb at 2.39 to 2.51 Å", "O4 and O8": "2 Te at 1.92 to 2.15 Å and 1 Yb at 2.34 to 2.38 Å", "O7": "1 Te at 1.88 Å and 1 Yb at 2.37 Å"}, "lowest_mixture_of_other_formulas": [{"formula": "Yb2Te5O13", "space_group": "P-1", "share_of_atoms": 0.521, "formation_energy_eV_per_atom": -1.735, "structure_is_from": "the Materials Project"}, {"formula": "Te4O9", "space_group": "R-3", "share_of_atoms": 0.339, "formation_energy_eV_per_atom": -1.032, "structure_is_from": "the Materials Project"}, {"formula": "Yb2TeO6", "space_group": "P321", "share_of_atoms": 0.141, "formation_energy_eV_per_atom": -2.523, "structure_is_from": "the Materials Project"}], "energy_above_that_mixture_meV_per_atom": 47}, "structure": {"cell": {"a": 5.591, "b": 6.842, "c": 9.728, "alpha": 73.58, "beta": 74.62, "gamma": 66.65}, "sites": [["Yb", "2i", 0.4405, 0.2435, 0.7536], ["Te", "1a", 0, 0, 0], ["Te", "1g", 0, 0.5, 0.5], ["Te", "2i", 0.1438, 0.9115, 0.6404], ["Te", "2i", 0.3054, 0.4298, 0.1455], ["O", "2i", 0.0114, 0.698, 0.0921], ["O", "2i", 0.1332, 0.5951, 0.6374], ["O", "2i", 0.1341, 0.0062, 0.1632], ["O", "2i", 0.2075, 0.9464, 0.4129], ["O", "2i", 0.2193, 0.1909, 0.5942], ["O", "2i", 0.3102, 0.5189, 0.328], ["O", "2i", 0.3442, 0.9279, 0.8895], ["O", "2i", 0.4134, 0.453, 0.9138]], "relaxed_in": "r²SCAN", "before_relaxation": {"source": "a guess, made by putting other elements into another crystal's structure, and relaxing or resizing it with learned potentials", "space_group": "C2/c", "cell": {"a": 12.545, "b": 5.557, "c": 10.295, "beta": 116.27}, "sites": [["Yb", "4e", 0, 0.4439, 0.25], ["Te", "4a", 0, 0, 0], ["Te", "8f", 0.2211, 0.0779, 0.8624], ["O", "8f", 0.0845, 0.2155, 0.6673], ["O", "8f", 0.0979, 0.2576, 0.1154], ["O", "8f", 0.1025, 0.0985, 0.4054], ["O", "8f", 0.1849, 0.3955, 0.9108]]}}, "notes_on_the_results": {"notes": ["The states at the Fermi level are averaged over about 0.1 eV. Its bands overlap so little that this average may be what gives it most of them, so they and the Sommerfeld coefficient are only rough.", "The crystal's relaxation began in space group C2/c with 24 atoms in the primitive cell, and didn't keep that symmetry.", "Through its 8 O, Yb shares edges with 4 Te, and corners with 7 Te. Through its 4 to 6 O, each Te shares edges with 1 to 2 Yb and 0 to 1 Te, and corners with 2 to 3 Yb and 2 to 6 Te (Te–O–Te 116 to 132°).", "Another structure of this formula, one built by analogy with a form of CaTe₃O₈, in space group C2/c, lies 6 meV per atom above the crystal.", "The magnetic order is undecided, since the lowest states are too close to rank with confidence.", "Any gap is under 0.05 eV, as the valence and conduction bands touch or nearly do.", "With an open 4f shell on Yb, the crystal may really have a gap: in our tests r²SCAN left none in NaYbS₂, to which HSE06 gave 2.2 eV."]}, "run_times": {"relaxation_and_ground_state": ["The learned potential PET-MAD, first guess at the structure, which DFT may not use (24 atoms): 15 s on 4 vCPUs (AMD EPYC).", "Our DFT code, r²SCAN single point (24 atoms, 30 k-points, spin-polarised): 35 s on 4 vCPUs (Intel Xeon).", "Our DFT code, r²SCAN single point, 22 runs: from 8 s (24 atoms, 72 k-points, light settings) to 13 min (48 atoms, 160 k-points, spin-polarised) on 16 vCPUs, summing to 31 min.", "Our DFT code, r²SCAN relaxation, 4 runs (spin-polarised): from 83 s (24 atoms, 120 k-points, 9 steps) to 16 min (48 atoms, 72 k-points, 16 steps) on 16 vCPUs (Intel Xeon), summing to 29 min.", "Our DFT code, r²SCAN single point with band energies (48 atoms, 160 k-points, bands at 214 k-points, spin-polarised): 7.8 min on 16 vCPUs (Intel Xeon).", "Our DFT code, r²SCAN single point with density of states (48 atoms, 40 k-points, 320-point k-mesh for the density of states, spin-polarised): 4.1 min on 16 vCPUs (Intel Xeon).", "Our DFT code, r²SCAN+SOC single point with density of states (48 atoms, 40 k-points, 320-point k-mesh for the density of states): 15 min on 16 vCPUs (Intel Xeon).", "Together these used 23 vCPU-hours."]}}